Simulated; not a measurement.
{"formula": "C2H4CuN8O2", "space_group": "P-1", "property": "surface energy and band edges", "of": {"face": "(1 0 -1)", "termination": "H, with N at 0.17 Å beneath it as cut"}, "method": {"name": "r²SCAN+rVV10 on a slab, with HSE06 for the band edges that are marked so", "program": "dft", "known_error": "Magnets with a gap are untested, and on ten faces of other crystals ionisation energies were on average 0.8 eV too low in r²SCAN and 0.4 eV off in HSE06, and up to 1.7 and 1.1 too low."}, "notes": ["The slab was started in the crystal's magnetic order, and no other was tried at the face.", "Layers, chains or molecules can stay where the learned potential left them, with forces under the limit, so the outer atoms' moves are unsure.", "The moments are sizes, for each element's outermost atoms, however deep those lie. Each is within a sphere whose radius is about 0.4 of its atom's shortest bond, so a change in that bond at the face changes the value by that alone.", "The cut breaks only hydrogen bonds, 7.0 H···N (1.81 to 1.84 Å) per nm², for the two new faces together.", "The slab's atoms weren't shaken in DFT, so any distortion that orders the orbitals at the face may have been missed. In our tests with a U on six faces whose ions have a choice of orbitals, shaking lowered two surface energies, by 12 and 23%.", "The slab is bare and stoichiometric. A learned potential (PET-OMat) chose its cut and starting positions, from which r²SCAN+rVV10 relaxed it, with its middle held. A reconstruction may have been missed.", "The remaining notes are on the crystal's structure and ground state.", "r²SCAN binds monovalent Cu in oxides too weakly against divalent Cu and the metal, by about 0.1 eV for each Cu atom in our test against measurement. So it makes Cu₂O unstable against CuO and Cu, though the real one is stable.", "Without a U, the gap in r²SCAN+rVV10 of a compound with moments on an open d shell can be several times too narrow.", "r²SCAN+rVV10 can choose the wrong magnetic order, or give one to a crystal that really has none."], "caution": "The crystal's structure or ground state is in some doubt; see the notes after the results.", "values": {"surface_energy_J_per_m2": 0.22, "ionisation_energy_eV": 6.72, "electron_affinity_eV": 5.15, "ionisation_energy_hse06_eV": 8.05, "electron_affinity_hse06_eV": 3.89, "gap_at_face_eV": 1.58, "tensile_surface_stress_averaged_over_directions_N_per_m": 0.0, "outer_atoms_move_out_from_slab_middle_A": {"H": -0.51}, "moment_within_spheres_of_topmost_atoms_μB": {"Cu": 0.71}, "their_moment_within_spheres_in_the_crystal_μB": {"Cu": 0.71}}, "structure": {"cell": {"a": 7.23, "b": 7.407, "c": 7.354, "alpha": 119.35, "beta": 107.62, "gamma": 91.53}, "sites": [["Cu", "2i", 0.1827, 0.4511, 0.2217], ["C", "2i", 0.4014, 0.2424, 0.6339], ["C", "2i", 0.439, 0.7373, 0.1786], ["O", "2i", 0.1816, 0.1956, 0.9477], ["O", "2i", 0.1733, 0.7096, 0.4812], ["N", "2i", 0.1511, 0.1209, 0.3361], ["N", "2i", 0.1504, 0.6421, 0.9325], ["N", "2i", 0.2411, 0.3075, 0.3925], ["N", "2i", 0.2494, 0.0762, 0.4875], ["N", "2i", 0.2567, 0.6238, 0.103], ["N", "2i", 0.2634, 0.7617, 0.9069], ["N", "2i", 0.3992, 0.3888, 0.5786], ["N", "2i", 0.4462, 0.8246, 0.0595], ["H", "2i", 0.0731, 0.0694, 0.8686], ["H", "2i", 0.1992, 0.8462, 0.4889], ["H", "2i", 0.2164, 0.7324, 0.6328], ["H", "2i", 0.3101, 0.1523, -0.0441]], "relaxed_in": "r²SCAN+rVV10", "starting_structure": "a measured one from the Crystallography Open Database", "slab": {"atoms": 102, "thickness_A": 16.8, "surface_cell": {"a": 7.41, "b": 8.53, "gamma": 65.0}}}, "ground_state": {"method": "r²SCAN+rVV10", "program": "dft", "energy_above_hull_meV_per_atom": 280, "magnetic_order": "ferromagnetic", "kind_of_order_is_decided_in_this_method": false}, "notes_on_the_results": {"notes": ["The remaining notes are on the crystal's structure and ground state.", "The magnetic order is undecided, since the lowest states are too close to rank with confidence.", "The gap depends on the order: in r²SCAN+rVV10 and on the same k-points, another state, with opposed spins and no net moment, has a gap that is 0.09 eV wider."]}, "run_times": {"this_property": ["The learned potential PET-OMat, first guess at the structure, which DFT may not use (34 atoms): 23 s on 4 vCPUs (AMD EPYC).", "The learned potential PET-OMat, screening and relaxations of candidate slabs, 4 runs: from 2.7 min (at most 96 atoms, 1 face) to 12 min (at most 200 atoms, 8 faces) on 16 vCPUs, summing to 25 min.", "r²SCAN+rVV10 relaxation in a fixed cell, 6 runs (spin-polarised, cell with vacuum): from 54 s (68 atoms, 9 k-points, 8 steps) to 93 s (102 atoms, 9 k-points, 8 steps) on 16 vCPUs (AMD EPYC), summing to 6.9 min.", "r²SCAN+rVV10 single point, 12 runs (spin-polarised): from 9 s (34 atoms, 36 k-points) to 67 s (102 atoms, 9 k-points, cell with vacuum) on 16 vCPUs (AMD EPYC), summing to 5.8 min.", "r²SCAN+rVV10 single point with band energies, 4 runs (spin-polarised): from 10 s (34 atoms, 3×3×3 k-mesh, bands at 1 k-point) to 1.8 min (102 atoms, 9 k-points, bands at 20 k-points, cell with vacuum) on 16 vCPUs (AMD EPYC), summing to 4.7 min.", "HSE06 single point with band energies (34 atoms, 3×3×3 k-mesh, bands at 4 k-points, spin-polarised): 46 s on 16 vCPUs (AMD EPYC).", "HSE06 single point, 3 runs (68 atoms, 4 k-points, spin-polarised, cell with vacuum): 80 s to 1.7 min each on 16 vCPUs (AMD EPYC), summing to 4.5 min.", "Together these used 13 vCPU-hours.", "These runs were for 3 cuts of its faces together."]}}